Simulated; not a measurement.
{"formula": "Hf3Ge2", "space_group": "P4/mbm", "property": "plasma frequency and Fermi velocity", "method": {"name": "r²SCAN", "program": "The DFT code and BoltzTraP2 26.3.1", "known_error": "In our tests on 28 metals, its plasma frequencies missed the measured ones by 13% in the median and were mostly too high, most of all in the magnets Fe and FeSn, at 1.7 and 2.6 times the measured."}, "notes": ["BoltzTraP2 interpolated the bands from 120 irreducible k-points. The sums over the Fermi surface are at 300 K, without spin–orbit coupling. The plasma frequency is Drude's, unscreened. All electrons are taken to have one mean free path λ, which isn't calculated. Correlations that make electrons heavier are left out."], "structure": {"cell": {"a": 7.115, "c": 3.703}, "sites": [["Hf", "2a", 0, 0, 0], ["Hf", "4h", 0.1698, 0.6698, 0.5], ["Ge", "4g", 0.3693, 0.8693, 0]], "relaxed_in": "r²SCAN", "starting_structure": "a calculated one from the Materials Project"}, "values": {"plasma_frequency_eV": 3.4, "rms_fermi_velocity_1e5_m_per_s": 3.68, "resistivity_times_mean_free_path_1e-16_ohm_m2": 16.2, "lowest_plasma_frequency_eV": 3.23, "highest_plasma_frequency_eV": 3.72, "resistivity_times_mean_free_path_along_best_axis_1e-16_ohm_m2": 13.1, "resistivity_times_mean_free_path_along_worst_axis_1e-16_ohm_m2": 18.4}, "ground_state": {"method": "r²SCAN", "program": "dft", "energy_above_hull_meV_per_atom": 0, "magnetic_order": "none"}, "notes_on_the_results": {"notes": ["The plasma frequency is 3.23 eV in the ab plane and 3.72 along c, with a root mean square of 3.40.", "The resistivity times λ is 18.4 × 10⁻¹⁶ Ω m² in the ab plane and 13.1 along c, with a harmonic mean of 16.2."]}, "run_times": {"this_property": ["r²SCAN single point with band energies (10 atoms, 224 k-points, bands at 54 k-points): 23 s on 4 vCPUs (AMD EPYC).", "r²SCAN single point with band energies, 2 runs (10 atoms, 224 k-points): 14 s (bands at 120 k-points) and 30 s (bands at 320 k-points) on 16 vCPUs (AMD EPYC).", "BoltzTraP2, band interpolation and Boltzmann transport, 2 runs (10 atoms): 5 s (6 bands, 120 irreducible k-points) and 6 s (5 bands, 54 irreducible k-points) on 4 vCPUs (Intel Xeon).", "Together these used 14 vCPU-minutes."]}}